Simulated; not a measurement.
{"material": "WRh₃ on SiGe(110)", "family": "metallic compounds on silicon and germanium", "design": {"semiconductor": "SiGe", "face": "(110)", "contact": "WRh3"}, "name": "WRh₃ on SiGe(110)", "semiconductor": "SiGe", "semiconductor_face": "(110)", "contact": "WRh3", "contact_structure": "relaxed from COD 1523678", "contact_space_group": "P6_3/mmc", "spin": "none, so any magnetic order is left out", "terminating_element": null, "segregated_element": null, "method": "Periodic cells of alternating semiconductor and contact, each with two interfaces and its own orientation of the contact, which takes the strain. The learned potential PET-MAD chose each cell's endings and arrangement. Our DFT code then relaxed all but the semiconductor's middle in r²SCAN (PAW, 480 eV). A barrier joins r²SCAN's Fermi level to the bulk's HSE06 band edges through the electrostatic potential in that middle, with spin–orbit coupling in the valence edge. It and the interface energy are means of the cell's two interfaces. The interface energy is against the bulk semiconductor and the strained contact, whose strain energy is the learned potential's, at the chemical potentials given, which are in the middle of any range that is left free, and against the pure element for any added atoms. That with no reservoir has each cell at the potentials that favour it least, of those that the two crystals allow. A relaxation has settled once its forces are under 0.12 eV/Å and the next step promises under 0.03 eV, or once they are under 0.35 eV/Å and two steps have gained under 0.03 eV.", "check_against_measurements": {"summary": "This method failed its comparison with measurements on such contacts. Against published barriers of 12 compound contacts on Si and Ge, half of them sputtered nitrides and most with one reading, it was 0.30 eV off (root mean square). The difference between two contacts was 0.36 eV off, which is worse than the 0.26 eV of predicting none, and had the right sign in only 7 of 18 pairs that differ by 0.2 eV or more. Three of the nitrides, including the worst miss, had an amorphous layer at the interface, which the calculation lacks, but it fails without them too. SiGe and interface energies are unchecked. So these values are this method's, and aren't known to be a real contact's.", "properties": {}}, "notes": ["every interface is clean and at 0 K; the search lets the outer 3 to 4 Å of each crystal mix, which for a reactive metal can take up most or all of the contact, as that may be only 11 Å thick", "the search is short and can miss the lowest arrangement, and the barriers have no image lowering or band bending", "the k-mesh is shifted to leave out the zone's centre, so states at a band's very edge aren't sampled; a negative barrier means that the Fermi level lies in the band, and its size is rough", "VASP supplied the band edges' small steps from the k-mesh to the true extrema, and the spin–orbit shift", "SiGe is an ordered crystal, which stands for the alloy with equal parts"], "caution": "Some of these results are doubtful; see the notes after them.", "electron_barrier_eV": 0.63, "hole_barrier_eV": 0.4, "hse06_band_gap_eV": 1.03, "interface_energy_J_per_m2": 0.16, "interface_energy_with_no_reservoir_J_per_m2": 0.32, "values_are": "means over the cells", "cells_without_a_result": 0, "barrier_standard_error_eV": 0.12, "barrier_standard_error_is": "from the difference between a cell's two interfaces", "chemical_potentials_against_the_elements_eV": {"Si": 0.01, "Ge": 0.01, "W": -0.57, "Rh": -0.18}, "cells": [{"contact_face": "(20-21)", "contact_strains_percent": [1.4, -0.9], "area_angstrom2": 108.7, "formula": "Ge66Rh87Si65W26", "electron_barrier_eV": 0.62, "hole_barrier_eV": 0.41, "interface_energy_J_per_m2": 0.22, "rough_electron_barriers_at_the_semiconductors_upper_and_lower_faces_from_the_field_in_its_middle_eV": [0.68, 0.57], "k_mesh": [6, 2, 1], "largest_force_eV_per_angstrom": 0.118, "relaxation_settled": true, "thickest_mixed_layer_angstrom": 2.3, "contact_atoms": 113, "contact_atoms_over_3.6_angstrom_from_the_semiconductors": 59, "structure_from_the_learned_potential": {"lattice_angstrom": [[0.0, 5.545, 0.0], [-19.603, 0.0, 0.0], [-4.394, -1.241, 39.958]], "species": ["W", "W", "Rh", "Rh", "Rh", "Rh", "Rh", "Rh", "W", "Rh", "W", "Rh", "Rh", "Rh", "Rh", "Rh", "Rh", "W", "Rh", "W", "Rh", "Rh", "Rh", "Si", "Rh", "Rh", "Rh", "W", "Rh", "Rh", "Rh", "Si", "Si", "Rh", "Ge", "Si", "Ge", "Rh", "Ge", "Ge", "Ge", "Si", "Rh", "Ge", "Si", "Ge", "Si", "Ge", "Si", "Ge", "Si", "Si", "Ge", "Si", "Si", "Ge", "Ge", "Si", "Ge", "Si", "Ge", "Ge", "Si", "Si", "Si", "Si", "Si", "Si", "Ge", "Ge", "Ge", "Ge", "Ge", "Si", "Si", "Si", "Si", "Si", "Ge", "Ge", "Ge", "Ge", "Ge", "Si", "Si", "Si", "Si", "Si", "Ge", "Ge", "Ge", "Ge", "Ge", "Si", "Si", "Si", "Si", "Si", "Ge", "Ge", "Ge", "Ge", "Ge", "Si", "Si", "Si", "Si", "Si", "Ge", "Ge", "Ge", "Ge", "Ge", "Si", "Si", "Si", "Si", "Si", "Ge", "Ge", "Ge", "Ge", "Ge", "Si", "Si", "Si", "Si", "Si", "Ge", "Ge", "Ge", "Ge", "Ge", "Si", "Si", "Ge", "Ge", "Ge", "Si", "Ge", "Si", "Ge", "Si", "Si", "Ge", "Ge", "Ge", "Si", "Si", "Ge", "Si", "Ge", "Si", "Ge", "Rh", "Ge", "Ge", "Ge", "Ge", "Rh", "Rh", "Si", "Ge", "Si", "Rh", "Rh", "Rh", "Rh", "Rh", "W", "Rh", "Rh", "Si", "Si", "Rh", "Rh", "Si", "W", "Rh", "W", "Rh", "Rh", "Rh", "Rh", "Rh", "W", "Rh", "W", "Rh", "Rh", "Rh", "Rh", "Rh", "Rh", "W", "W", "Rh", "Rh", "Rh", "Rh", "W", "W", "Rh", "Rh", "Rh", "Rh", "W", "W", "Rh", "Rh", "Rh", "Rh", "Rh", "Rh", "Rh", "Rh", "W", "W", "Rh", "Rh", "Rh", "Rh", "W", "W", "Rh", "Rh", "Rh", "Rh", "Rh", "Rh", "Rh", "Rh", "W", "W", "Rh", "Rh", "Rh", "Rh", "W", "W", "Rh", "Rh", "Rh", "Rh"], "cartesian_positions_angstrom": [[-11.416, 1.556, -16.024], [-1.638, 4.332, -15.872], [-11.417, 4.308, -16.041], [-16.325, 0.182, -15.931], [-6.597, 0.144, -15.95], [-16.31, 2.96, -15.899], [-6.584, 2.905, -15.937], [-1.608, 1.584, -15.86], [-18.558, 1.569, -15.483], [-8.892, 1.568, -15.608], [-8.858, 4.29, -15.551], [-3.95, 0.146, -15.577], [-18.634, 4.297, -15.514], [-3.945, 2.912, -15.563], [-13.641, 0.206, -15.584], [-13.636, 2.92, -15.506], [-15.131, 4.447, -13.908], [-5.59, 4.258, -13.871], [-10.499, 0.081, -13.869], [-15.199, 1.564, -13.825], [-5.477, 1.498, -13.803], [-0.585, 0.18, -13.741], [-10.77, 2.844, -13.774], [-12.585, 1.152, -13.596], [-0.566, 2.892, -13.53], [-2.916, 4.272, -13.548], [-7.821, 0.192, -13.559], [-2.816, 1.513, -13.558], [-17.425, 0.234, -13.487], [-7.884, 2.919, -13.528], [-17.359, 3.062, -13.426], [-9.392, 1.581, -12.336], [-18.631, 1.666, -12.14], [-13.575, 2.81, -12.151], [-11.704, 4.413, -12.137], [-4.395, 5.562, -12.109], [-19.03, 4.45, -11.952], [-13.859, 0.075, -11.786], [-4.791, 2.782, -11.785], [-7.323, 4.345, -11.706], [-15.745, 3.8, -11.653], [-2.107, 3.018, -11.585], [-2.008, 5.403, -11.323], [-13.643, 1.672, -9.974], [-15.716, 5.564, -9.976], [-9.739, 1.289, -9.963], [-11.793, 5.531, -9.948], [-17.801, 1.302, -9.868], [-0.1, 5.374, -9.772], [-5.775, 1.495, -9.759], [-3.81, 0.093, -9.705], [-7.701, 5.562, -9.702], [-1.903, 1.643, -9.623], [-9.797, 2.753, -7.996], [-17.633, 2.758, -7.929], [-15.693, 4.212, -7.944], [-11.769, 4.16, -7.952], [-13.748, 2.8, -7.877], [-3.912, 4.174, -7.806], [-5.856, 2.795, -7.779], [-19.585, 4.123, -7.761], [-7.823, 4.136, -7.8], [-1.948, 2.821, -7.631], [-11.754, -0.022, -5.938], [-7.872, 0.008, -5.872], [-3.938, 0.003, -5.858], [0.052, 0.018, -5.861], [-15.681, -0.021, -5.917], [-13.72, 1.376, -5.914], [-9.818, 1.417, -5.946], [-5.891, 1.378, -5.857], [-1.953, 1.327, -5.801], [-17.602, 1.416, -5.912], [-9.802, 2.772, -3.921], [-5.881, 2.772, -3.921], [-1.96, 2.772, -3.921], [-17.643, 2.772, -3.921], [-13.722, 2.772, -3.921], [-11.762, 4.158, -3.921], [-7.841, 4.158, -3.921], [-3.921, 4.158, -3.921], [0.0, 4.158, -3.921], [-15.682, 4.158, -3.921], [-7.841, 0.0, -1.96], [-3.921, 0.0, -1.96], [0.0, 0.0, -1.96], [-15.682, 0.0, -1.96], [-11.762, 0.0, -1.96], [-9.802, 1.386, -1.96], [-5.881, 1.386, -1.96], [-1.96, 1.386, -1.96], [-17.643, 1.386, -1.96], [-13.722, 1.386, -1.96], [-5.881, 2.772, 0.0], [-1.96, 2.772, 0.0], [-17.643, 2.772, 0.0], [-13.722, 2.772, 0.0], [-9.802, 2.772, 0.0], [-7.841, 4.158, 0.0], [-3.921, 4.158, 0.0], [0.0, 4.158, 0.0], [-15.682, 4.158, 0.0], [-11.762, 4.158, 0.0], [-3.921, 0.0, 1.96], [0.0, 0.0, 1.96], [-15.682, 0.0, 1.96], [-11.762, 0.0, 1.96], [-7.841, 0.0, 1.96], [-5.881, 1.386, 1.96], [-1.96, 1.386, 1.96], [-17.643, 1.386, 1.96], [-13.722, 1.386, 1.96], [-9.802, 1.386, 1.96], [-1.96, 2.772, 3.921], [-17.643, 2.772, 3.921], [-13.722, 2.772, 3.921], [-9.802, 2.772, 3.921], [-5.881, 2.772, 3.921], [-3.921, 4.158, 3.921], [0.0, 4.158, 3.921], [-15.682, 4.158, 3.921], [-11.762, 4.158, 3.921], [-7.841, 4.158, 3.921], [0.002, -0.009, 5.89], [-15.667, 0.006, 5.884], [-11.774, -0.015, 5.911], [-7.845, -0.033, 5.912], [-3.942, 0.01, 5.879], [-1.96, 1.374, 5.864], [-17.637, 1.37, 5.861], [-13.714, 1.404, 5.893], [-9.807, 1.361, 5.875], [-5.902, 1.394, 5.908], [-17.62, 2.779, 7.794], [-1.977, 2.799, 7.785], [-3.927, 4.141, 7.81], [-19.587, 4.133, 7.852], [-15.691, 4.164, 7.851], [-9.851, 2.765, 7.824], [-7.861, 4.118, 7.894], [-13.717, 2.799, 7.858], [-11.766, 4.185, 7.915], [-5.87, 2.743, 7.918], [-19.597, 0.123, 9.71], [-13.735, 1.299, 9.702], [-1.965, 1.412, 9.687], [-17.646, 1.461, 9.762], [-7.924, 0.071, 9.783], [-15.713, 5.525, 9.831], [-9.914, 1.446, 9.801], [-3.85, 5.427, 9.837], [-5.836, 1.277, 9.847], [-11.852, 5.375, 10.03], [-3.287, 3.943, 11.685], [-10.131, 5.404, 11.819], [-7.681, 4.544, 11.875], [-15.062, 4.403, 11.894], [-10.205, 2.871, 11.84], [-17.948, 2.768, 11.869], [-2.885, 1.439, 11.966], [-12.526, 4.008, 11.951], [-13.83, 2.002, 11.96], [-19.801, 5.573, 12.093], [-5.338, 1.731, 12.178], [-16.134, 2.725, 13.438], [-11.656, 1.776, 13.538], [-1.766, 4.507, 13.544], [-6.574, 0.298, 13.624], [-14.183, 0.391, 13.63], [-6.79, 3.075, 13.753], [-18.437, 4.369, 13.748], [-18.789, 1.591, 13.836], [-11.541, 4.97, 13.82], [-1.646, 2.005, 13.841], [-4.128, 3.096, 13.851], [-8.962, 1.712, 13.863], [-16.619, 0.368, 13.91], [-4.043, 0.273, 14.09], [-9.015, 4.478, 14.07], [-13.727, 3.208, 14.219], [-0.615, 3.127, 15.662], [-15.432, 4.447, 15.663], [-5.598, 4.422, 15.706], [-5.57, 1.683, 15.742], [-10.484, 0.397, 15.752], [-10.51, 3.049, 15.68], [-15.384, 1.679, 15.765], [-0.679, 0.222, 15.701], [-2.902, 1.653, 15.978], [-17.714, 0.288, 16.044], [-12.724, 4.523, 16.044], [-2.948, 4.444, 16.051], [-7.89, 3.053, 16.088], [-12.764, 1.702, 16.059], [-7.86, 0.326, 16.036], [-17.644, 3.039, 16.008], [-19.192, 4.454, 17.784], [-9.373, 1.715, 17.817], [-19.2, 1.702, 17.755], [-9.381, 4.497, 17.781], [-4.479, 0.299, 17.821], [-14.314, 3.083, 17.756], [-4.455, 3.061, 17.806], [-14.285, 0.3, 17.791], [-1.851, 0.307, 18.122], [-11.645, 3.102, 18.118], [-1.831, 3.083, 18.17], [-11.625, 0.334, 18.186], [-6.734, 4.473, 18.147], [-16.569, 1.685, 18.131], [-6.728, 1.685, 18.17], [-16.564, 4.452, 18.112], [-3.365, 4.461, 19.895], [-13.17, 1.696, 19.839], [-3.368, 1.693, 19.889], [-13.166, 4.47, 19.848], [-8.257, 0.308, 19.887], [-18.085, 3.074, 19.855], [-8.25, 3.087, 19.898], [-18.082, 0.304, 19.865], [-5.628, 0.301, 20.251], [-15.438, 3.079, 20.173], [-5.617, 3.085, 20.255], [-15.439, 0.304, 20.193], [-10.527, 4.467, 20.216], [-0.734, 1.702, 20.22], [-10.526, 1.695, 20.224], [-0.731, 4.459, 20.235], [-7.143, 4.458, 21.99], [-16.962, 1.691, 21.914], [-7.151, 1.698, 21.982], [-16.961, 4.464, 21.906], [-12.066, 0.3, 21.928], [-2.247, 3.087, 21.988], [-12.058, 3.067, 21.949], [-2.234, 0.322, 21.996], [-9.424, 0.296, 22.3], [-19.207, 3.077, 22.302], [-9.424, 3.075, 22.31], [-19.174, 0.337, 22.365], [-14.314, 4.467, 22.242], [-4.503, 1.715, 22.342], [-14.319, 1.687, 22.232], [-4.498, 4.472, 22.362]]}, "structure_relaxed_in_r2scan": {"lattice_angstrom": [[0.0, 5.545, 0.0], [-19.603, 0.0, 0.0], [-4.411, -1.255, 39.899]], "species": ["W", "W", "Rh", "Rh", "Rh", "Rh", "Rh", "Rh", "W", "Rh", "W", "Rh", "Rh", "Rh", "Rh", "Rh", "Rh", "W", "Rh", "W", "Rh", "Rh", "Rh", "Si", "Rh", "Rh", "Rh", "W", "Rh", "Rh", "Rh", "Si", "Si", "Rh", "Ge", "Si", "Ge", "Rh", "Ge", "Ge", "Ge", "Si", "Rh", "Ge", "Si", "Ge", "Si", "Ge", "Si", "Ge", "Si", "Si", "Ge", "Si", "Si", "Ge", "Ge", "Si", "Ge", "Si", "Ge", "Ge", "Si", "Si", "Si", "Si", "Si", "Si", "Ge", "Ge", "Ge", "Ge", "Ge", "Si", "Si", "Si", "Si", "Si", "Ge", "Ge", "Ge", "Ge", "Ge", "Si", "Si", "Si", "Si", "Si", "Ge", "Ge", "Ge", "Ge", "Ge", "Si", "Si", "Si", "Si", "Si", "Ge", "Ge", "Ge", "Ge", "Ge", "Si", "Si", "Si", "Si", "Si", "Ge", "Ge", "Ge", "Ge", "Ge", "Si", "Si", "Si", "Si", "Si", "Ge", "Ge", "Ge", "Ge", "Ge", "Si", "Si", "Si", "Si", "Si", "Ge", "Ge", "Ge", "Ge", "Ge", "Si", "Si", "Ge", "Ge", "Ge", "Si", "Ge", "Si", "Ge", "Si", "Si", "Ge", "Ge", "Ge", "Si", "Si", "Ge", "Si", "Ge", "Si", "Ge", "Rh", "Ge", "Ge", "Ge", "Ge", "Rh", "Rh", "Si", "Ge", "Si", "Rh", "Rh", "Rh", "Rh", "Rh", "W", "Rh", "Rh", "Si", "Si", "Rh", "Rh", "Si", "W", "Rh", "W", "Rh", "Rh", "Rh", "Rh", "Rh", "W", "Rh", "W", "Rh", "Rh", "Rh", "Rh", "Rh", "Rh", "W", "W", "Rh", "Rh", "Rh", "Rh", "W", "W", "Rh", "Rh", "Rh", "Rh", "W", "W", "Rh", "Rh", "Rh", "Rh", "Rh", "Rh", "Rh", "Rh", "W", "W", "Rh", "Rh", "Rh", "Rh", "W", "W", "Rh", "Rh", "Rh", "Rh", "Rh", "Rh", "Rh", "Rh", "W", "W", "Rh", "Rh", "Rh", "Rh", "W", "W", "Rh", "Rh", "Rh", "Rh"], "cartesian_positions_angstrom": [[-11.402, 1.541, -16.006], [-1.609, 4.353, -15.879], [-11.43, 4.341, -16.023], [-16.323, 0.194, -15.92], [-6.559, 0.155, -15.931], [-16.292, 2.978, -15.881], [-6.557, 2.911, -15.919], [-1.584, 1.6, -15.858], [-18.525, 1.594, -15.457], [-8.869, 1.55, -15.57], [-8.87, 4.315, -15.497], [-3.908, 0.174, -15.578], [-18.619, 4.335, -15.496], [-3.916, 2.923, -15.534], [-13.651, 0.216, -15.589], [-13.628, 2.955, -15.533], [-15.09, 4.46, -13.896], [-5.576, 4.27, -13.84], [-10.452, 0.134, -13.864], [-15.196, 1.586, -13.833], [-5.455, 1.501, -13.83], [-0.542, 0.231, -13.716], [-10.68, 2.869, -13.817], [-12.587, 1.11, -13.592], [-0.549, 2.935, -13.545], [-2.867, 4.333, -13.561], [-7.778, 0.182, -13.536], [-2.776, 1.524, -13.563], [-17.391, 0.23, -13.477], [-7.862, 2.928, -13.527], [-17.336, 3.064, -13.413], [-9.349, 1.597, -12.321], [-18.628, 1.664, -12.15], [-13.569, 2.804, -12.18], [-11.653, 4.391, -12.178], [-4.373, 5.597, -12.106], [-18.984, 4.44, -11.958], [-13.751, 0.03, -11.731], [-4.855, 2.734, -11.768], [-7.341, 4.309, -11.683], [-15.703, 3.879, -11.646], [-2.195, 3.052, -11.593], [-1.997, 5.423, -11.299], [-13.735, 1.674, -9.985], [-15.736, 5.579, -9.905], [-9.776, 1.291, -9.962], [-11.834, 5.526, -9.953], [-17.842, 1.296, -9.863], [-0.094, 5.316, -9.793], [-5.828, 1.493, -9.743], [-3.849, 0.112, -9.692], [-7.736, 5.544, -9.697], [-1.951, 1.641, -9.634], [-9.811, 2.748, -7.984], [-17.662, 2.745, -7.909], [-15.719, 4.196, -7.915], [-11.784, 4.155, -7.959], [-13.76, 2.793, -7.869], [-3.917, 4.174, -7.811], [-5.861, 2.799, -7.766], [-19.604, 4.117, -7.76], [-7.836, 4.131, -7.792], [-1.955, 2.809, -7.628], [-11.763, -0.026, -5.939], [-7.875, 0.008, -5.868], [-3.94, -0.002, -5.854], [0.034, 0.015, -5.86], [-15.694, -0.021, -5.9], [-13.73, 1.37, -5.912], [-9.828, 1.411, -5.942], [-5.895, 1.372, -5.857], [-1.965, 1.324, -5.8], [-17.619, 1.405, -5.902], [-9.802, 2.772, -3.921], [-5.881, 2.772, -3.921], [-1.96, 2.772, -3.921], [-17.643, 2.772, -3.921], [-13.722, 2.772, -3.921], [-11.762, 4.158, -3.921], [-7.841, 4.158, -3.921], [-3.921, 4.158, -3.921], [0.0, 4.158, -3.921], [-15.682, 4.158, -3.921], [-7.841, 0.0, -1.96], [-3.921, 0.0, -1.96], [0.0, 0.0, -1.96], [-15.682, 0.0, -1.96], [-11.762, 0.0, -1.96], [-9.802, 1.386, -1.96], [-5.881, 1.386, -1.96], [-1.96, 1.386, -1.96], [-17.643, 1.386, -1.96], [-13.722, 1.386, -1.96], [-5.881, 2.772, 0.0], [-1.96, 2.772, 0.0], [-17.643, 2.772, 0.0], [-13.722, 2.772, 0.0], [-9.802, 2.772, 0.0], [-7.841, 4.158, 0.0], [-3.921, 4.158, 0.0], [0.0, 4.158, 0.0], [-15.682, 4.158, 0.0], [-11.762, 4.158, 0.0], [-3.921, 0.0, 1.96], [0.0, 0.0, 1.96], [-15.682, 0.0, 1.96], [-11.762, 0.0, 1.96], [-7.841, 0.0, 1.96], [-5.881, 1.386, 1.96], [-1.96, 1.386, 1.96], [-17.643, 1.386, 1.96], [-13.722, 1.386, 1.96], [-9.802, 1.386, 1.96], [-1.96, 2.772, 3.921], [-17.643, 2.772, 3.921], [-13.722, 2.772, 3.921], [-9.802, 2.772, 3.921], [-5.881, 2.772, 3.921], [-3.921, 4.158, 3.921], [0.0, 4.158, 3.921], [-15.682, 4.158, 3.921], [-11.762, 4.158, 3.921], [-7.841, 4.158, 3.921], [0.013, -0.015, 5.886], [-15.662, 0.012, 5.88], [-11.766, -0.005, 5.91], [-7.842, -0.032, 5.908], [-3.933, 0.016, 5.86], [-1.944, 1.362, 5.858], [-17.634, 1.37, 5.859], [-13.71, 1.411, 5.896], [-9.801, 1.369, 5.882], [-5.902, 1.383, 5.901], [-17.61, 2.782, 7.784], [-1.963, 2.774, 7.777], [-3.912, 4.101, 7.744], [-19.584, 4.128, 7.848], [-15.688, 4.172, 7.84], [-9.839, 2.777, 7.827], [-7.84, 4.12, 7.895], [-13.709, 2.806, 7.862], [-11.75, 4.201, 7.921], [-5.855, 2.728, 7.903], [-19.596, 0.136, 9.69], [-13.712, 1.282, 9.699], [-1.982, 1.411, 9.698], [-17.638, 1.474, 9.758], [-7.87, 0.078, 9.776], [-15.699, 5.522, 9.822], [-9.856, 1.44, 9.804], [-3.824, 5.375, 9.737], [-5.765, 1.27, 9.849], [-11.822, 5.37, 10.04], [-3.27, 3.971, 11.667], [-10.148, 5.451, 11.849], [-7.612, 4.517, 11.855], [-15.04, 4.351, 11.885], [-10.169, 2.878, 11.866], [-17.987, 2.774, 11.876], [-2.906, 1.513, 11.963], [-12.483, 3.99, 11.956], [-13.815, 1.982, 11.957], [-19.736, 5.452, 12.056], [-5.382, 1.776, 12.173], [-16.182, 2.728, 13.446], [-11.69, 1.792, 13.544], [-1.8, 4.646, 13.567], [-6.632, 0.345, 13.638], [-14.232, 0.366, 13.626], [-6.802, 3.104, 13.76], [-18.42, 4.372, 13.774], [-18.86, 1.575, 13.847], [-11.555, 4.981, 13.84], [-1.686, 2.08, 13.84], [-4.138, 3.138, 13.856], [-8.984, 1.742, 13.87], [-16.639, 0.394, 13.949], [-4.086, 0.312, 14.086], [-9.022, 4.47, 14.059], [-13.756, 3.2, 14.222], [-0.624, 3.134, 15.657], [-15.436, 4.452, 15.674], [-5.599, 4.443, 15.707], [-5.582, 1.71, 15.732], [-10.496, 0.399, 15.744], [-10.502, 3.03, 15.693], [-15.393, 1.676, 15.774], [-0.682, 0.224, 15.752], [-2.905, 1.67, 15.981], [-17.718, 0.296, 16.066], [-12.727, 4.503, 16.039], [-2.966, 4.465, 16.054], [-7.89, 3.086, 16.1], [-12.79, 1.691, 16.07], [-7.882, 0.325, 16.044], [-17.645, 3.033, 16.016], [-19.214, 4.462, 17.767], [-9.381, 1.724, 17.783], [-19.21, 1.698, 17.759], [-9.392, 4.5, 17.778], [-4.491, 0.31, 17.812], [-14.316, 3.085, 17.754], [-4.453, 3.066, 17.781], [-14.285, 0.294, 17.782], [-1.85, 0.313, 18.136], [-11.636, 3.092, 18.127], [-1.841, 3.085, 18.163], [-11.638, 0.328, 18.193], [-6.733, 4.481, 18.158], [-16.566, 1.679, 18.138], [-6.729, 1.696, 18.168], [-16.567, 4.452, 18.12], [-3.37, 4.465, 19.87], [-13.166, 1.698, 19.834], [-3.375, 1.697, 19.871], [-13.166, 4.461, 19.832], [-8.266, 0.313, 19.867], [-18.077, 3.073, 19.842], [-8.27, 3.092, 19.87], [-18.094, 0.304, 19.836], [-5.621, 0.316, 20.234], [-15.423, 3.08, 20.169], [-5.62, 3.087, 20.23], [-15.43, 0.302, 20.183], [-10.53, 4.458, 20.209], [-0.74, 1.7, 20.209], [-10.528, 1.699, 20.206], [-0.728, 4.463, 20.236], [-7.138, 4.465, 21.93], [-16.96, 1.699, 21.869], [-7.146, 1.709, 21.941], [-16.965, 4.457, 21.861], [-12.07, 0.299, 21.911], [-2.254, 3.097, 21.952], [-12.074, 3.067, 21.93], [-2.248, 0.328, 21.96], [-9.407, 0.291, 22.265], [-19.202, 3.074, 22.276], [-9.428, 3.066, 22.288], [-19.178, 0.334, 22.328], [-14.314, 4.462, 22.225], [-4.499, 1.717, 22.315], [-14.32, 1.68, 22.228], [-4.497, 4.489, 22.334]]}}, {"contact_face": "(0001)", "contact_strains_percent": [3.5, 1.4], "area_angstrom2": 108.7, "formula": "Ge62Rh97Si64W28", "electron_barrier_eV": 0.64, "hole_barrier_eV": 0.4, "interface_energy_J_per_m2": 0.09, "rough_electron_barriers_at_the_semiconductors_upper_and_lower_faces_from_the_field_in_its_middle_eV": [0.4, 0.87], "depth_of_the_deepest_atom_whose_bonding_differs_from_the_bulks_angstrom": 4.0, "k_mesh": [6, 2, 1], "largest_force_eV_per_angstrom": 0.098, "relaxation_settled": true, "thickest_mixed_layer_angstrom": 2.4, "contact_atoms": 125, "contact_atoms_over_3.6_angstrom_from_the_semiconductors": 80, "structure_from_the_learned_potential": {"lattice_angstrom": [[0.0, 5.545, 0.0], [-19.603, 0.0, 0.0], [3.475, -2.204, 40.653]], "species": ["W", "W", "W", "W", "Rh", "Rh", "Rh", "Rh", "Rh", "Rh", "Rh", "Rh", "Rh", "Rh", "Rh", "Rh", "Si", "Ge", "Si", "Si", "Rh", "Si", "Si", "Ge", "Si", "Rh", "Rh", "Rh", "Rh", "Rh", "Rh", "Rh", "Si", "Rh", "Rh", "Rh", "Si", "Ge", "Ge", "Si", "Ge", "Ge", "Ge", "Si", "Si", "Ge", "Ge", "Si", "Si", "Ge", "Ge", "Si", "Ge", "Si", "Si", "Si", "Si", "Si", "Ge", "Ge", "Ge", "Ge", "Ge", "Si", "Si", "Si", "Si", "Si", "Ge", "Ge", "Ge", "Ge", "Ge", "Si", "Si", "Si", "Si", "Si", "Ge", "Ge", "Ge", "Ge", "Ge", "Si", "Si", "Si", "Si", "Si", "Ge", "Ge", "Ge", "Ge", "Ge", "Si", "Si", "Si", "Si", "Si", "Ge", "Ge", "Ge", "Ge", "Ge", "Si", "Si", "Si", "Si", "Si", "Ge", "Ge", "Ge", "Ge", "Ge", "Si", "Si", "Si", "Si", "Si", "Ge", "Ge", "Ge", "Ge", "Ge", "Ge", "Ge", "Ge", "Ge", "Si", "Si", "Ge", "Si", "Si", "Si", "Si", "Ge", "Si", "Ge", "Si", "Si", "Ge", "Si", "Ge", "Ge", "Rh", "Rh", "Ge", "Ge", "Ge", "Ge", "Ge", "Si", "Si", "Si", "Si", "Si", "Rh", "Rh", "Rh", "Rh", "Rh", "Rh", "Rh", "Rh", "Rh", "Rh", "Rh", "W", "W", "Rh", "W", "W", "Rh", "Rh", "Rh", "Rh", "Rh", "Rh", "Rh", "Rh", "Rh", "Rh", "Rh", "Rh", "W", "W", "W", "W", "Rh", "Rh", "Rh", "Rh", "Rh", "Rh", "Rh", "Rh", "W", "W", "W", "W", "Rh", "Rh", "Rh", "Rh", "Rh", "Rh", "Rh", "Rh", "W", "W", "W", "W", "Rh", "Rh", "Rh", "Rh", "Rh", "Rh", "Rh", "Rh", "Rh", "Rh", "Rh", "Rh", "Rh", "Rh", "Rh", "Rh", "W", "W", "W", "W", "Rh", "Rh", "Rh", "Rh", "Rh", "Rh", "Rh", "Rh", "W", "W", "W", "W", "Rh", "Rh", "Rh", "Rh", "Rh", "Rh", "Rh", "Rh"], "cartesian_positions_angstrom": [[-16.054, 2.47, -14.027], [-11.219, 5.293, -13.926], [-6.249, 2.39, -13.99], [-1.336, 5.201, -13.983], [-8.569, 3.812, -13.995], [-18.418, 3.79, -14.024], [-3.714, 0.935, -13.968], [-3.821, 3.747, -13.947], [-13.668, 3.809, -13.873], [-1.319, 2.501, -13.914], [-16.043, 5.19, -13.879], [-18.578, 1.015, -13.926], [-13.64, 1.084, -13.742], [-11.18, 2.563, -13.676], [-6.182, 5.197, -13.807], [-8.702, 1.067, -13.707], [-17.645, 5.241, -12.202], [-3.009, 2.166, -12.043], [-14.052, 5.082, -11.952], [-7.68, 5.363, -11.981], [-9.893, 4.566, -11.845], [-13.646, 2.621, -11.832], [-5.239, 3.832, -11.846], [-17.948, 2.383, -11.889], [-9.893, 2.213, -11.707], [-7.545, 2.753, -11.694], [-0.057, 4.099, -11.669], [-2.898, 4.687, -11.54], [-5.223, 1.204, -11.597], [-11.94, 0.911, -11.504], [-15.791, 1.142, -11.53], [-0.669, 1.27, -11.496], [-1.6, 3.164, -10.242], [-6.627, 4.811, -9.997], [-9.125, 0.979, -9.876], [-13.394, 4.418, -9.825], [-4.312, 5.4, -9.819], [-11.011, 5.009, -9.756], [-13.993, 1.243, -9.758], [-19.22, 5.4, -9.785], [-6.723, 1.695, -9.618], [-16.972, 0.779, -9.391], [-1.975, 0.697, -9.42], [-9.65, 2.458, -8.083], [-13.823, 2.812, -7.949], [-15.746, 4.362, -8.015], [-8.065, 4.328, -7.95], [-17.485, 2.665, -7.87], [-1.987, 2.912, -7.885], [-4.057, 4.175, -7.759], [-19.471, 4.088, -7.776], [-6.082, 2.922, -7.717], [-11.653, 3.843, -7.72], [-11.726, -0.038, -5.937], [-7.895, -0.018, -5.881], [-3.961, 0.054, -5.859], [0.049, 0.012, -5.878], [-15.646, -0.026, -5.896], [-13.714, 1.39, -5.926], [-9.786, 1.4, -5.9], [-5.958, 1.39, -5.862], [-1.949, 1.395, -5.933], [-17.575, 1.388, -5.848], [-9.802, 2.772, -3.921], [-5.881, 2.772, -3.921], [-1.96, 2.772, -3.921], [-17.643, 2.772, -3.921], [-13.722, 2.772, -3.921], [-11.762, 4.158, -3.921], [-7.841, 4.158, -3.921], [-3.921, 4.158, -3.921], [0.0, 4.158, -3.921], [-15.682, 4.158, -3.921], [-7.841, 0.0, -1.96], [-3.921, 0.0, -1.96], [0.0, 0.0, -1.96], [-15.682, 0.0, -1.96], [-11.762, 0.0, -1.96], [-9.802, 1.386, -1.96], [-5.881, 1.386, -1.96], [-1.96, 1.386, -1.96], [-17.643, 1.386, -1.96], [-13.722, 1.386, -1.96], [-5.881, 2.772, 0.0], [-1.96, 2.772, 0.0], [-17.643, 2.772, 0.0], [-13.722, 2.772, 0.0], [-9.802, 2.772, 0.0], [-7.841, 4.158, 0.0], [-3.921, 4.158, 0.0], [0.0, 4.158, 0.0], [-15.682, 4.158, 0.0], [-11.762, 4.158, 0.0], [-3.921, 0.0, 1.96], [0.0, 0.0, 1.96], [-15.682, 0.0, 1.96], [-11.762, 0.0, 1.96], [-7.841, 0.0, 1.96], [-5.881, 1.386, 1.96], [-1.96, 1.386, 1.96], [-17.643, 1.386, 1.96], [-13.722, 1.386, 1.96], [-9.802, 1.386, 1.96], [-1.96, 2.772, 3.921], [-17.643, 2.772, 3.921], [-13.722, 2.772, 3.921], [-9.802, 2.772, 3.921], [-5.881, 2.772, 3.921], [-3.921, 4.158, 3.921], [0.0, 4.158, 3.921], [-15.682, 4.158, 3.921], [-11.762, 4.158, 3.921], [-7.841, 4.158, 3.921], [-0.009, -0.006, 5.876], [-15.676, 0.002, 5.873], [-11.753, 0.024, 5.88], [-7.853, 0.003, 5.894], [-3.935, -0.025, 5.894], [-1.978, 1.365, 5.884], [-17.636, 1.369, 5.864], [-13.718, 1.391, 5.883], [-9.799, 1.423, 5.913], [-5.89, 1.377, 5.895], [-0.011, 4.06, 7.77], [-3.95, 4.098, 7.841], [-15.675, 4.183, 7.835], [-7.827, 4.173, 7.872], [-13.718, 2.817, 7.82], [-17.618, 2.779, 7.798], [-11.776, 4.218, 7.859], [-9.814, 2.827, 7.891], [-1.977, 2.716, 7.87], [-5.905, 2.732, 7.886], [-19.536, 5.424, 9.687], [-17.668, 1.346, 9.686], [-3.935, 5.493, 9.772], [-1.924, 1.234, 9.762], [-7.834, 5.607, 9.818], [-15.679, 5.545, 9.809], [-9.798, 1.439, 9.831], [-11.895, 5.524, 9.884], [-5.842, 1.449, 9.93], [-13.835, 1.697, 9.908], [-11.738, 1.681, 11.574], [-13.814, 5.326, 11.568], [-11.557, 4.202, 11.826], [-18.97, 4.443, 11.863], [-16.295, 4.441, 11.855], [-7.883, 4.456, 11.891], [-3.656, 4.551, 11.946], [-18.236, 1.879, 11.952], [-9.45, 2.502, 12.004], [-5.867, 2.772, 12.041], [-13.976, 2.865, 12.019], [-1.995, 1.609, 12.114], [-17.492, 0.302, 13.591], [-0.282, 1.703, 13.718], [-2.768, 3.068, 13.745], [-14.968, 1.564, 13.736], [-10.045, 4.318, 13.759], [-5.247, 4.34, 13.824], [-14.938, 4.34, 13.858], [-5.171, 1.57, 13.894], [-7.684, 0.254, 13.89], [-12.526, 2.943, 13.891], [-10.165, 1.499, 13.934], [-12.536, 0.25, 13.95], [-7.641, 2.866, 13.978], [-0.377, 4.471, 13.954], [-17.447, 3.088, 13.966], [-2.788, 0.225, 14.046], [-16.65, 1.619, 15.935], [-11.708, 4.375, 15.992], [-6.841, 4.343, 16.026], [-16.645, 4.432, 15.981], [-19.086, 2.976, 15.998], [-1.938, 1.628, 16.017], [-14.162, 0.208, 15.998], [-9.281, 2.97, 16.025], [-6.825, 1.573, 16.062], [-4.406, 0.188, 16.074], [-1.987, 4.353, 16.07], [-11.744, 1.58, 16.077], [-4.402, 2.978, 16.003], [-9.269, 0.168, 16.022], [-14.199, 2.935, 15.995], [-19.091, 0.254, 15.987], [-12.592, 2.995, 18.157], [-7.68, 0.192, 18.191], [-2.807, 2.97, 18.182], [-17.493, 0.233, 18.124], [-15.004, 4.352, 18.134], [-10.085, 1.576, 18.176], [-5.217, 4.338, 18.193], [-0.307, 1.591, 18.15], [-17.452, 2.994, 18.131], [-12.557, 0.194, 18.167], [-7.66, 2.975, 18.19], [-2.763, 0.219, 18.186], [-15.014, 1.602, 18.131], [-10.098, 4.365, 18.176], [-5.206, 1.6, 18.193], [-0.294, 4.39, 18.146], [-16.653, 4.37, 20.27], [-11.741, 1.591, 20.302], [-6.854, 4.356, 20.34], [-1.949, 1.584, 20.31], [-14.198, 2.984, 20.281], [-9.29, 0.208, 20.323], [-4.407, 2.975, 20.335], [-19.101, 0.211, 20.29], [-16.646, 1.614, 20.277], [-11.74, 4.379, 20.306], [-6.848, 1.604, 20.342], [-1.947, 4.372, 20.306], [-19.071, 2.982, 20.286], [-14.17, 0.213, 20.285], [-9.265, 2.975, 20.331], [-4.379, 0.204, 20.338], [-12.58, 3.002, 22.44], [-7.682, 0.21, 22.494], [-2.798, 2.969, 22.453], [-17.49, 0.217, 22.417], [-15.015, 4.358, 22.416], [-10.097, 1.582, 22.474], [-5.23, 4.342, 22.482], [-0.312, 1.572, 22.439], [-17.459, 2.988, 22.411], [-12.552, 0.218, 22.426], [-7.654, 2.99, 22.503], [-2.756, 0.2, 22.452], [-14.997, 1.608, 22.43], [-10.099, 4.385, 22.463], [-5.218, 1.602, 22.506], [-0.299, 4.368, 22.438], [-16.679, 4.372, 24.562], [-11.758, 1.625, 24.585], [-6.868, 4.396, 24.713], [-1.974, 1.583, 24.6], [-14.174, 3.006, 24.544], [-9.266, 0.207, 24.606], [-4.372, 2.997, 24.623], [-19.08, 0.193, 24.586], [-16.652, 1.621, 24.559], [-11.72, 4.41, 24.619], [-6.893, 1.613, 24.673], [-1.944, 4.354, 24.585], [-19.063, 2.948, 24.559], [-14.162, 0.173, 24.557], [-9.303, 3.017, 24.63], [-4.374, 0.143, 24.608]]}, "structure_relaxed_in_r2scan": {"lattice_angstrom": [[0.0, 5.545, 0.0], [-19.603, 0.0, 0.0], [3.482, -2.256, 40.579]], "species": ["W", "W", "W", "W", "Rh", "Rh", "Rh", "Rh", "Rh", "Rh", "Rh", "Rh", "Rh", "Rh", "Rh", "Rh", "Si", "Ge", "Si", "Si", "Rh", "Si", "Si", "Ge", "Si", "Rh", "Rh", "Rh", "Rh", "Rh", "Rh", "Rh", "Si", "Rh", "Rh", "Rh", "Si", "Ge", "Ge", "Si", "Ge", "Ge", "Ge", "Si", "Si", "Ge", "Ge", "Si", "Si", "Ge", "Ge", "Si", "Ge", "Si", "Si", "Si", "Si", "Si", "Ge", "Ge", "Ge", "Ge", "Ge", "Si", "Si", "Si", "Si", "Si", "Ge", "Ge", "Ge", "Ge", "Ge", "Si", "Si", "Si", "Si", "Si", "Ge", "Ge", "Ge", "Ge", "Ge", "Si", "Si", "Si", "Si", "Si", "Ge", "Ge", "Ge", "Ge", "Ge", "Si", "Si", "Si", "Si", "Si", "Ge", "Ge", "Ge", "Ge", "Ge", "Si", "Si", "Si", "Si", "Si", "Ge", "Ge", "Ge", "Ge", "Ge", "Si", "Si", "Si", "Si", "Si", "Ge", "Ge", "Ge", "Ge", "Ge", "Ge", "Ge", "Ge", "Ge", "Si", "Si", "Ge", "Si", "Si", "Si", "Si", "Ge", "Si", "Ge", "Si", "Si", "Ge", "Si", "Ge", "Ge", "Rh", "Rh", "Ge", "Ge", "Ge", "Ge", "Ge", "Si", "Si", "Si", "Si", "Si", "Rh", "Rh", "Rh", "Rh", "Rh", "Rh", "Rh", "Rh", "Rh", "Rh", "Rh", "W", "W", "Rh", "W", "W", "Rh", "Rh", "Rh", "Rh", "Rh", "Rh", "Rh", "Rh", "Rh", "Rh", "Rh", "Rh", "W", "W", "W", "W", "Rh", "Rh", "Rh", "Rh", "Rh", "Rh", "Rh", "Rh", "W", "W", "W", "W", "Rh", "Rh", "Rh", "Rh", "Rh", "Rh", "Rh", "Rh", "W", "W", "W", "W", "Rh", "Rh", "Rh", "Rh", "Rh", "Rh", "Rh", "Rh", "Rh", "Rh", "Rh", "Rh", "Rh", "Rh", "Rh", "Rh", "W", "W", "W", "W", "Rh", "Rh", "Rh", "Rh", "Rh", "Rh", "Rh", "Rh", "W", "W", "W", "W", "Rh", "Rh", "Rh", "Rh", "Rh", "Rh", "Rh", "Rh"], "cartesian_positions_angstrom": [[-16.073, 2.499, -14.041], [-11.223, 5.302, -13.911], [-6.253, 2.444, -13.98], [-1.359, 5.262, -13.957], [-8.56, 3.835, -13.978], [-18.414, 3.841, -14.039], [-3.712, 0.994, -13.971], [-3.804, 3.824, -13.912], [-13.651, 3.835, -13.877], [-1.307, 2.54, -13.885], [-16.051, 5.207, -13.882], [-18.569, 1.086, -13.916], [-13.689, 1.11, -13.747], [-11.183, 2.505, -13.654], [-6.161, 5.259, -13.806], [-8.733, 1.088, -13.707], [-17.677, 5.293, -12.222], [-3.02, 2.226, -12.065], [-14.057, 5.094, -11.943], [-7.724, 5.329, -12.02], [-9.914, 4.56, -11.83], [-13.527, 2.66, -11.839], [-5.243, 3.928, -11.849], [-17.876, 2.464, -11.898], [-9.898, 2.211, -11.667], [-7.534, 2.727, -11.69], [-0.058, 4.082, -11.694], [-2.861, 4.678, -11.446], [-5.205, 1.192, -11.589], [-11.995, 0.87, -11.46], [-15.748, 1.175, -11.589], [-0.659, 1.264, -11.5], [-1.541, 3.136, -10.229], [-6.643, 4.812, -10.048], [-9.104, 0.98, -9.856], [-13.377, 4.316, -9.855], [-4.36, 5.407, -9.786], [-10.989, 5.032, -9.717], [-14.017, 1.207, -9.744], [-19.146, 5.4, -9.842], [-6.694, 1.696, -9.607], [-16.888, 0.762, -9.412], [-1.932, 0.606, -9.39], [-9.618, 2.463, -8.074], [-13.811, 2.766, -7.919], [-15.74, 4.349, -8.028], [-8.031, 4.337, -7.953], [-17.48, 2.639, -7.896], [-2.014, 2.844, -7.895], [-4.051, 4.166, -7.757], [-19.493, 4.079, -7.819], [-6.064, 2.897, -7.684], [-11.64, 3.83, -7.712], [-11.729, -0.038, -5.932], [-7.89, -0.026, -5.874], [-3.959, 0.042, -5.85], [0.042, 0.0, -5.891], [-15.664, -0.044, -5.895], [-13.739, 1.376, -5.906], [-9.784, 1.395, -5.898], [-5.954, 1.376, -5.84], [-1.951, 1.383, -5.911], [-17.59, 1.38, -5.854], [-9.802, 2.772, -3.921], [-5.881, 2.772, -3.921], [-1.96, 2.772, -3.921], [-17.643, 2.772, -3.921], [-13.722, 2.772, -3.921], [-11.762, 4.158, -3.921], [-7.841, 4.158, -3.921], [-3.921, 4.158, -3.921], [0.0, 4.158, -3.921], [-15.682, 4.158, -3.921], [-7.841, 0.0, -1.96], [-3.921, 0.0, -1.96], [0.0, 0.0, -1.96], [-15.682, 0.0, -1.96], [-11.762, 0.0, -1.96], [-9.802, 1.386, -1.96], [-5.881, 1.386, -1.96], [-1.96, 1.386, -1.96], [-17.643, 1.386, -1.96], [-13.722, 1.386, -1.96], [-5.881, 2.772, 0.0], [-1.96, 2.772, 0.0], [-17.643, 2.772, 0.0], [-13.722, 2.772, 0.0], [-9.802, 2.772, 0.0], [-7.841, 4.158, 0.0], [-3.921, 4.158, 0.0], [0.0, 4.158, 0.0], [-15.682, 4.158, 0.0], [-11.762, 4.158, 0.0], [-3.921, 0.0, 1.96], [0.0, 0.0, 1.96], [-15.682, 0.0, 1.96], [-11.762, 0.0, 1.96], [-7.841, 0.0, 1.96], [-5.881, 1.386, 1.96], [-1.96, 1.386, 1.96], [-17.643, 1.386, 1.96], [-13.722, 1.386, 1.96], [-9.802, 1.386, 1.96], [-1.96, 2.772, 3.921], [-17.643, 2.772, 3.921], [-13.722, 2.772, 3.921], [-9.802, 2.772, 3.921], [-5.881, 2.772, 3.921], [-3.921, 4.158, 3.921], [0.0, 4.158, 3.921], [-15.682, 4.158, 3.921], [-11.762, 4.158, 3.921], [-7.841, 4.158, 3.921], [-0.009, -0.0, 5.875], [-15.676, 0.003, 5.869], [-11.752, 0.02, 5.88], [-7.847, 0.005, 5.893], [-3.932, -0.02, 5.89], [-1.979, 1.372, 5.886], [-17.636, 1.374, 5.87], [-13.717, 1.382, 5.877], [-9.799, 1.422, 5.911], [-5.887, 1.382, 5.895], [-0.009, 4.08, 7.774], [-3.951, 4.116, 7.843], [-15.669, 4.179, 7.83], [-7.82, 4.178, 7.869], [-13.714, 2.797, 7.816], [-17.621, 2.791, 7.796], [-11.785, 4.216, 7.864], [-9.808, 2.832, 7.88], [-1.973, 2.738, 7.86], [-5.897, 2.737, 7.885], [-19.537, 5.445, 9.688], [-17.672, 1.366, 9.693], [-3.915, 5.516, 9.776], [-1.914, 1.269, 9.767], [-7.828, 5.592, 9.822], [-15.697, 5.539, 9.8], [-9.788, 1.433, 9.817], [-11.878, 5.514, 9.886], [-5.844, 1.466, 9.95], [-13.891, 1.73, 9.944], [-11.706, 1.662, 11.554], [-13.808, 5.346, 11.538], [-11.524, 4.188, 11.816], [-18.986, 4.484, 11.883], [-16.331, 4.532, 11.864], [-7.949, 4.438, 11.898], [-3.649, 4.572, 11.959], [-18.239, 1.911, 11.942], [-9.447, 2.459, 12.005], [-5.833, 2.788, 12.059], [-14.007, 2.858, 12.052], [-1.969, 1.638, 12.119], [-17.464, 0.346, 13.602], [-0.259, 1.716, 13.701], [-2.766, 3.086, 13.737], [-14.921, 1.572, 13.776], [-10.018, 4.293, 13.742], [-5.234, 4.348, 13.836], [-14.934, 4.351, 13.835], [-5.229, 1.585, 13.937], [-7.669, 0.236, 13.881], [-12.507, 2.952, 13.886], [-10.17, 1.486, 13.943], [-12.55, 0.262, 13.94], [-7.612, 2.899, 14.033], [-0.365, 4.452, 13.989], [-17.459, 3.061, 14.003], [-2.791, 0.238, 14.061], [-16.664, 1.611, 15.925], [-11.691, 4.379, 15.972], [-6.835, 4.355, 16.025], [-16.639, 4.421, 15.956], [-19.086, 2.963, 15.996], [-1.941, 1.631, 15.991], [-14.158, 0.193, 15.986], [-9.277, 2.958, 16.022], [-6.857, 1.583, 16.066], [-4.41, 0.182, 16.054], [-1.994, 4.361, 16.051], [-11.764, 1.581, 16.055], [-4.396, 2.968, 16.009], [-9.266, 0.156, 16.004], [-14.19, 2.95, 15.986], [-19.099, 0.25, 15.994], [-12.577, 2.999, 18.134], [-7.678, 0.188, 18.182], [-2.808, 2.979, 18.17], [-17.49, 0.229, 18.103], [-15.006, 4.352, 18.12], [-10.089, 1.563, 18.159], [-5.213, 4.34, 18.18], [-0.315, 1.585, 18.143], [-17.455, 2.999, 18.126], [-12.555, 0.2, 18.146], [-7.66, 2.975, 18.193], [-2.765, 0.221, 18.171], [-15.01, 1.601, 18.097], [-10.091, 4.36, 18.158], [-5.202, 1.596, 18.19], [-0.293, 4.396, 18.129], [-16.656, 4.379, 20.241], [-11.741, 1.597, 20.278], [-6.858, 4.358, 20.324], [-1.952, 1.594, 20.279], [-14.193, 2.977, 20.248], [-9.288, 0.204, 20.298], [-4.404, 2.971, 20.315], [-19.096, 0.21, 20.268], [-16.641, 1.616, 20.241], [-11.733, 4.375, 20.27], [-6.851, 1.586, 20.323], [-1.946, 4.371, 20.283], [-19.09, 2.981, 20.255], [-14.181, 0.216, 20.248], [-9.282, 2.971, 20.304], [-4.394, 0.196, 20.322], [-12.576, 3.005, 22.398], [-7.672, 0.211, 22.474], [-2.783, 2.968, 22.418], [-17.475, 0.22, 22.377], [-15.018, 4.355, 22.371], [-10.093, 1.59, 22.441], [-5.233, 4.334, 22.455], [-0.313, 1.569, 22.405], [-17.464, 2.99, 22.365], [-12.554, 0.212, 22.368], [-7.654, 2.976, 22.459], [-2.754, 0.201, 22.409], [-15.004, 1.6, 22.385], [-10.092, 4.386, 22.428], [-5.223, 1.595, 22.479], [-0.296, 4.365, 22.401], [-16.69, 4.355, 24.526], [-11.77, 1.601, 24.527], [-6.877, 4.37, 24.647], [-1.968, 1.584, 24.556], [-14.184, 2.994, 24.479], [-9.265, 0.2, 24.568], [-4.36, 2.984, 24.585], [-19.074, 0.189, 24.544], [-16.663, 1.621, 24.521], [-11.745, 4.393, 24.562], [-6.899, 1.595, 24.654], [-1.949, 4.359, 24.534], [-19.062, 2.946, 24.508], [-14.171, 0.174, 24.489], [-9.308, 3.014, 24.589], [-4.36, 0.134, 24.555]]}}], "notes_on_the_results": {"notes": ["in all of its cells the two crystals have mixed, so the interface isn't abrupt: the barrier there is that of the mixed layer found, and not of the contact's own crystal and face, and the interface energy includes the heat of that reaction, as far as this thin cell and short search let it go", "the search could add or remove atoms at the chemical potentials given, as if from a reservoir, and the interface energy includes what that gained; had the two crystals been their only source, with pure elements left over, the same cells would give 0.32 J/m², or less if those elements reacted in turn"]}, "run_times": ["structure search with the learned potential PET-MAD, 2 runs (244 to 251 atoms): 1,001 to 1,631 s each on 16 vCPUs (AMD EPYC).", "r²SCAN relaxation in our DFT code, 2 runs (244 to 251 atoms): 268 to 705 s each on 60 vCPUs (AMD EPYC, Intel Xeon).", "r²SCAN single point in our DFT code (244 atoms): 1,243 s on 60 vCPUs (AMD EPYC).", "r²SCAN single point in our DFT code (251 atoms): 372 s on 60 vCPUs (AMD EPYC)."]}